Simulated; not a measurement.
{"formula": "NiCu", "space_group": "P-6m2", "property": "magnetic moments under pressure", "method": {"name": "r²SCAN, from cells of slightly less and more volume with the shape and atoms relaxed, at 0 K", "program": "dft", "known_error": "In our tests of r²SCAN on three strongly magnetic metals, the net moment's fall with pressure was within 12% of the measured one in two of them, but three times too small in YFe₂, and in 29 crystals whose d ln m/d ln V was 1 or more, another meta-GGA found no magnetic order in half, and typically differed by a factor of two in the rest."}, "caution": "The crystal's structure or ground state is in some doubt; see the notes after the results.", "values": {"log_moment_slope_with_log_volume": 2.66, "hydrostatic_bulk_modulus_GPa": 191}, "structure": {"cell": {"a": 2.474, "c": 4.112}, "sites": [["Ni", "1a", 0, 0, 0], ["Cu", "1d", "1/3", "2/3", 0.5]], "relaxed_in": "r²SCAN", "starting_structure": "a calculated one from the Alexandria database"}, "ground_state": {"method": "r²SCAN", "program": "dft", "energy_above_hull_meV_per_atom": 56, "magnetic_order": "antiferromagnetic", "kind_of_order_is_decided_in_this_method": false}, "notes_on_the_results": {"notes": ["With 2% less and more volume (steps of 0.02 in ln V), and the shape and atoms relaxed, in the same magnetic order, the pressure changes by +4.01 and −3.63 GPa, which is a bulk modulus of 191 GPa. Each 1% of volume changes a by 0.33% and c by 0.35%.", "The integral of the spin density's size, which is 0.25 μB per atom, changes by −5.36% when squeezed and by +5.28% when stretched, so d ln m/d ln V is 2.66.", "The remaining notes are on the crystal's structure and ground state.", "Another structure of this formula, one from the Materials Project in space group R-3m, lies 17 meV per atom below the crystal.", "The magnetic order is undecided, since the lowest states are too close to rank with confidence. DFT often gives a metal weak moments that the real one lacks, so this one's may not be real."]}, "run_times": {"this_property": ["r²SCAN relaxation in a fixed cell, 5 runs (4 atoms, 5,832 k-points, spin-polarised, 1 step): 18 to 29 s each on 16 vCPUs (AMD EPYC), summing to 1.9 min."]}}